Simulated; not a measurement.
{"formula": "CsAgTe", "space_group": "P-6m2", "property": "band gap", "method": {"name": "HSE06, without phonons or spin–orbit coupling, but for the values that name the coupling", "program": "dft", "known_error": "In our tests on 80 compounds of Cu or Ag, HSE06 missed the measured gap by 0.35 eV on average, and was usually too narrow."}, "notes": ["The change that spin–orbit coupling makes to the gap is from HSE06 made self-consistent with it."], "structure": {"cell": {"a": 4.802, "c": 5.504}, "sites": [["Cs", "1a", 0, 0, 0], ["Ag", "1d", "1/3", "2/3", 0.5], ["Te", "1f", "2/3", "1/3", 0.5]], "relaxed_in": "r²SCAN+rVV10", "starting_structure": "a calculated one from the Alexandria database"}, "values": {"band_gap_eV": 1.38, "gap_type": "indirect", "valence_top_at": "A", "conduction_bottom_at": "Γ", "least_direct_gap_eV": 1.5, "least_direct_gap_at": "Γ", "band_gap_with_spin_orbit_eV": 1.19, "least_direct_gap_with_spin_orbit_eV": 1.31}, "ground_state": {"method": "r²SCAN+rVV10", "program": "dft", "energy_above_hull_meV_per_atom": 0, "band_gap_eV": 0.89, "band_gap_with_spin_orbit_eV": 0.74, "magnetic_order": "none"}, "run_times": {"this_property": ["HSE06 single point with band energies, 2 runs (3 atoms, bands at 1 k-point): 6 s (48 k-points) and 12 s (180 k-points) on 16 vCPUs (Intel Xeon).", "HSE06 single point (3 atoms, 180 k-points): 13 s on 16 vCPUs (Intel Xeon).", "HSE06+SOC single point with band energies (3 atoms, 48 k-points, bands at 1 k-point): 28 s on 16 vCPUs (Intel Xeon).", "Together these used 16 vCPU-minutes."]}}